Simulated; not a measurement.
{"formula": "Ag2MnAuCl8", "space_group": "P-1", "property": "magnetic ordering temperature, exchange couplings and magnons", "method": {"name": "r²SCAN+U (U = 1.7 eV on Mn) fit to collinear orders' energies, with a classical Monte Carlo", "program": "The DFT code and UppASD 6.0.2", "known_error": "On oxides and fluorides with a U it was mostly too low, and came within a quarter of the measured ordering temperature for 7 of 9 in our first test but only 1 of 11 in a second, where it gave 0.1 to 2 times the measured one, and it was far too high for a ferromagnetic iodide."}, "notes": ["These values belong to the calculated collinear order, which may well not be the real one, and another order would have others.", "The couplings are from the energies of collinear orders, with the relaxed crystal held. 14 runs were made, in cells of up to 24 atoms. The k-meshes have 36 points.", "The Curie–Weiss temperature is much rougher than an ordering temperature, and can have the wrong sign where couplings compete.", "A coupling's neighbours are the number of such pairs that an atom of its first site has, on average.", "With the same couplings, quantum spins S would have mean-field and Curie–Weiss temperatures (S + 1)/S times as large as these classical ones.", "With a U the couplings and magnons may still be too strong. Classical spins order too low, which can hide that in the temperature.", "The values leave out spin–orbit coupling.", "The remaining notes are on the crystal's structure and ground state.", "In our tests on five chlorides and bromides, the gap in r²SCAN with a U was up to 1.5 eV too narrow.", "r²SCAN+U can choose the wrong magnetic order, or give one to a crystal that really has none."], "caution": "Some of these results are doubtful; see the notes after them.", "values": {"curie_temperature_K": 12, "mean_field_temperature_K": 17, "curie_weiss_temperature_K": 17, "model_keeps_the_order": true, "magnon_bandwidth_meV": 3.6, "spin_wave_stiffness_meV_Å2": 14, "exchange_stiffness_pJ_per_m": 0.08, "mean_spins_with_what_they_induce_μB": {"Mn": 4.0}, "chief_couplings": [{"pair": "Mn–Mn", "distance_Å": 5.93, "neighbours": 2, "J_meV": 0.55}, {"pair": "Mn–Mn", "distance_Å": 6.04, "neighbours": 2, "J_meV": 0.39}, {"pair": "Mn–Mn", "distance_Å": 8.04, "neighbours": 2, "J_meV": 1.01}, {"pair": "Mn–Mn", "distance_Å": 8.15, "neighbours": 2, "J_meV": 0.23}]}, "structure": {"cell": {"a": 5.926, "b": 6.044, "c": 8.146, "alpha": 84.17, "beta": 83.59, "gamma": 84.32}, "sites": [["Ag", "2i", 0.4756, 0.5329, 0.7546], ["Mn", "1a", 0, 0, 0], ["Au", "1b", 0, 0, 0.5], ["Cl", "2i", 0.1922, 0.1658, 0.2615], ["Cl", "2i", 0.2516, 0.1574, 0.7995], ["Cl", "2i", 0.2468, 0.6778, 0.0199], ["Cl", "2i", 0.2623, 0.6846, 0.4902]], "relaxed_in": "r²SCAN+U (U = 1.7 eV on Mn)", "starting_structure": "a calculated one from the Alexandria database"}, "ground_state": {"method": "r²SCAN+U", "program": "dft", "energy_above_hull_meV_per_atom": 33, "magnetic_order": "ferromagnetic", "kind_of_order_is_decided_in_this_method": false}, "notes_on_the_results": {"notes": ["They are fitted to E = −Σ J e·e over pairs of unit vectors, so a positive J favours parallel spins. There are 4 couplings, out to 8.1 Å, which take in those of longer bonds. The fit misses the energies by 0.17 meV per spin, where those energies span 3.7 meV per spin. So large a misfit could hide weak couplings that matter, so the results are rough.", "All of one atom's couplings add up to: Mn +4.35 meV.", "In the model this order is stable against every small turn, so no spiral, canting or other order lies lower.", "The magnons are from linear spin-wave theory without anisotropy. Their stiffness is the geometric mean of three principal values that run from 6.9 to 40 meV Å².", "The remaining notes are on the crystal's structure and ground state.", "Started from a learned potential's guess instead, DFT relaxes the crystal into another form, with space group P-1 and 26.36 Å³ per atom, which is 6 meV per atom lower, and which the energy above the hull doesn't count.", "The magnetic order is undecided, since the lowest states are too close to rank with confidence.", "The gap depends on the order: in r²SCAN+U and on the same k-points, another state, with opposed spins and no net moment, has a gap that is 0.18 eV wider."]}, "run_times": {"this_property": ["r²SCAN+U single point, 14 runs (24 atoms, 36 k-points, spin-polarised): 21 to 43 s each on 16 vCPUs (Intel Xeon), summing to 6.6 min.", "UppASD, classical Heisenberg Monte Carlo temperature scan with the model's ground state and spin waves (1 spin and 4 couplings per cell, supercells of some thousands of spins): 14 s on 16 vCPUs (Intel Xeon).", "Together these used 1.8 vCPU-hours."]}}